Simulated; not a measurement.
{"formula": "TaPd3Au4", "space_group": "C2/m", "property": "Bader charges", "method": {"name": "r²SCAN, with Bader's analysis of the density", "program": "our DFT code", "known_error": "In our tests on over 100 crystals, our DFT code's and VASP's mean charges of an element differed by 0.01 e in the median, and by about 0.3 e at most, in perchlorates, where our DFT code's match a calculation with all the electrons."}, "notes": ["Sites are numbered by element in the order of the structure's list, and are given only where an element's atoms differ by 0.05 e or more.", "A Bader charge is not an oxidation state: in a salt it's usually smaller, and in an alloy it also counts how the atoms share the space.", "Our own script averages the atoms' charges, and gives any maximum of the density on a bond between two like atoms of a non-metal or metalloid to those atoms.", "Electrons between the atoms, as in an electride, count as an atom's unless the density has a maximum there.", "The values leave out spin–orbit coupling."], "values": {"mean_charges_e": {"Ta": 1.67, "Pd": -0.18, "Au": -0.28}, "charges_of_unlike_sites_e": {"Au1": -0.24, "Au2": -0.33}, "mean_basin_volumes_Å3": {"Ta": 13.2, "Pd": 15.6, "Au": 17.6}}, "structure": {"cell": {"a": 5.63, "b": 11.383, "c": 4.913, "beta": 123.94}, "sites": [["Ta", "2a", 0, 0, 0], ["Pd", "2b", 0, 0.5, 0], ["Pd", "4h", 0, 0.119, 0.5], ["Au", "4g", 0, 0.2461, 0], ["Au", "4h", 0, 0.3769, 0.5]], "relaxed_in": "r²SCAN", "starting_structure": "a calculated one from the Alexandria database"}, "ground_state": {"method": "r²SCAN", "program": "our DFT code", "energy_above_hull_meV_per_atom": 76, "magnetic_order": "none"}, "run_times": {"this_property": ["Our DFT code, r²SCAN single point with Bader charges (8 atoms, 720 k-points): 27 s on 16 vCPUs (Intel Xeon)."]}}